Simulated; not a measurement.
{"formula": "PuGa2", "space_group": "P6/mmm", "property": "magnetic ground state among collinear orders", "method": {"name": "r²SCAN", "program": "dft", "known_error": "On compounds of Ce, Yb and the actinides in our tests, it told rightly whether a magnet has a net moment or is an antiferromagnet in 29 of 41, and gave moments to 30 of 43 that have no magnetic order."}, "notes": ["The moments are spins alone, and a site's is that within a sphere whose radius is about 0.4 of its atom's shortest bond.", "The values with spin–orbit coupling rest on a further run, with no atom moved and the spins started along c. All the others leave it out. A small change in an actinide's spin doesn't show that the coupling matters little.", "The polarisation is averaged over about 0.1 eV.", "A real form can lie above another if it is made at high pressure or temperature. DFT can also misrank two forms, as r²SCAN puts rutile above anatase, and hcp Co above bcc.", "A partly filled 5f shell has several states in r²SCAN, and a calculation can end in one that is up to 0.1 eV per atom above the lowest, with another gap and another ranking of the magnetic orders. In our tests, r²SCAN's volumes for metals with moments on plutonium ran from 6% too small to 10% too large.", "The moments on plutonium are the spins alone, without the orbital moment, which opposes the spin and is usually as large or larger. The real moments on plutonium, and their order, may be quite different, and in many such metals they vanish. With five 5f electrons plutonium's real moment is about 1 μB at most, and with six it is zero, so a larger spin here doesn't mean a larger real moment.", "DFT can miss strong correlation in the 5f bands of plutonium, so the real states at the Fermi level may be quite different.", "r²SCAN can give a metal moments that are too large, or that the real one lacks, and can choose the wrong order."], "caution": "Some of these results are doubtful; see the notes after them.", "structure": {"cell": {"a": 4.215, "c": 4.282}, "sites": [["Pu", "1a", 0, 0, 0], ["Ga", "2d", "1/3", "2/3", 0.5]], "relaxed_in": "r²SCAN", "starting_structure": "a measured one from the Crystallography Open Database"}, "values": {"magnetic_order": "ferromagnetic", "kind_of_order_is_decided_in_this_method": false, "net_moment_μB_per_formula_unit": 5.5, "magnetisation_T": 0.97, "site_moments_μB": {"Pu": 5.09}, "spin_polarisation_at_fermi_level_percent": 45, "with_spin_orbit": {"sizes_of_spin_moments_μB": {"Pu": 4.86}, "net_spin_moment_μB_per_formula_unit": 5.26}, "without_it_on_the_same_k_points": {"sizes_of_spin_moments_μB": {"Pu": 5.09}, "net_spin_moment_μB_per_formula_unit": 5.5}, "list_of_orders": [{"order": "spins opposed in 2/3 of the Pu–Pu pairs at 4.22 Å, all at 4.28 Å and 2/3 at 7.30 Å", "energy_meV_per_magnetic_atom": -50}, {"order": "spins opposed in none of the Pu–Pu pairs at 4.22 Å, all at 4.28 Å and none at 7.30 Å", "energy_meV_per_magnetic_atom": -43}, {"order": "parallel spins", "energy_meV_per_magnetic_atom": 0}, {"order": "spins opposed in 1/3 of the Pu–Pu pairs at 4.22 Å, all at 4.28 Å and 2/3 at 7.30 Å", "energy_meV_per_magnetic_atom": 25}]}, "ground_state": {"method": "r²SCAN", "program": "dft", "energy_above_hull_meV_per_atom": 6}, "notes_on_the_results": {"notes": ["By their coarse meshes of k-points, the list's energies can be several meV off.", "Started from a learned potential's guess instead, DFT relaxes the crystal into another form, with space group P6/mmm and 20.30 Å³ per atom, which is 6 meV per atom lower. That form is ferromagnetic, with moments of up to 5.16 μB within atomic spheres.", "The crystal lies 6 meV per atom above another structure of this formula, one from the Materials Project in space group P6/mmm too, with much the same sites but 8% smaller in volume.", "The magnetic order is undecided, since the states that were compared may fill their orbitals differently. The values are for the one that ends lowest.", "This is the lowest state found from seven collinear starts. The list's distances and energies, per Pu, are from rougher runs with fewer k-points, on the structure relaxed from parallel spins. With the two compared states relaxed and with the full k-points, the best other state lies 4.5 meV per Pu higher. The list leaves out further states, from +35 up.", "The rougher runs and the final ones disagree by far more than their k-points explain, so they probably reached different fillings of the orbitals. So the differences from parallel spins in the list aren't couplings of the spins, and the order is in doubt."]}}